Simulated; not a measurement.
{"formula": "PuHfCl6", "space_group": "C2/m", "property": "Bader charges", "method": {"name": "r²SCAN+rVV10, with Bader's analysis of the density", "program": "our DFT code", "known_error": "In our tests on over 100 crystals, our DFT code's and VASP's mean charges of an element differed by 0.01 e in the median, and by about 0.3 e at most, in perchlorates, where our DFT code's match a calculation with all the electrons."}, "notes": ["A Bader charge is not an oxidation state: in a salt it's usually smaller, and in an alloy it also counts how the atoms share the space.", "Our own script averages the atoms' charges, and gives any maximum of the density on a bond between two like atoms of a non-metal or metalloid to those atoms.", "Electrons between the atoms, as in an electride, count as an atom's unless the density has a maximum there.", "The values leave out spin–orbit coupling.", "The remaining notes are on the crystal's structure and ground state.", "A partly filled 5f shell has several states in r²SCAN, and a calculation can end in one that is up to 0.1 eV per atom above the lowest, with another gap and another ranking of the magnetic orders. In our tests, r²SCAN's volumes for metals with moments on plutonium ran from 6% too small to 10% too large.", "The ground state's moments on plutonium are the spins alone, without the orbital moments that spin–orbit coupling brings. The real moments on plutonium, and their order, may be quite different, and in many such metals they vanish.", "DFT can miss strong correlation in the 5f bands of plutonium, so the real states at the Fermi level may be quite different.", "Without a U, r²SCAN+rVV10 can turn an insulating oxide or halide with moments into a metal.", "r²SCAN+rVV10 can give a metal moments that are too large, or that the real one lacks, and can choose the wrong order."], "caution": "The crystal's structure or ground state is in some doubt; see the notes after the results.", "values": {"mean_charges_e": {"Pu": 1.8, "Hf": 2.35, "Cl": -0.69}, "mean_basin_volumes_Å3": {"Pu": 22.4, "Hf": 12.1, "Cl": 30.7}}, "structure": {"cell": {"a": 6.635, "b": 10.734, "c": 6.429, "beta": 106.89}, "sites": [["Pu", "2a", 0, 0, 0], ["Hf", "2d", 0, 0.5, 0.5], ["Cl", "4i", 0.2461, 0, 0.712], ["Cl", "8j", 0.206, 0.3356, 0.7417]], "relaxed_in": "r²SCAN+rVV10", "starting_structure": "a calculated one from the Alexandria database"}, "ground_state": {"method": "r²SCAN+rVV10", "program": "our DFT code", "energy_above_hull_meV_per_atom": 66, "magnetic_order": "ferromagnetic", "kind_of_order_is_decided_in_this_method": false}, "notes_on_the_results": {"notes": ["The remaining notes are on the crystal's structure and ground state.", "The magnetic order is undecided, since the lowest states are too close to rank with confidence."]}, "run_times": {"this_property": ["Our DFT code, r²SCAN+rVV10 single point with Bader charges (8 atoms, 480 k-points, spin-polarised): 1.8 min on 16 vCPUs (Intel Xeon)."]}}